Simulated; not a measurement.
{"formula": "HgBeS2", "space_group": "Cm", "property": "refractive index and optical absorption", "method": {"name": "r²SCAN by independent particles, moved to HSE06's gap, without excitons, local fields, phonons or spin–orbit coupling", "program": "dft", "known_error": "In our tests on 54 crystals with direct gaps over 1.2 eV, it missed the refractive index measured below the gap by 3% on average, while Abbe numbers were about a quarter too high, and absorption near the edge was often only half the measured."}, "notes": ["If p, d or f levels of Hg form a band edge, spin–orbit coupling mixes them, which can shrink the spread between polarisations.", "The onsets share the error of HSE06's gap. In our tests on 150 semiconductors to which it gave 1 to 4 eV, HSE06 missed the measured gap by 0.3 eV on average, and was up to about 1 eV too narrow in ionic ones.", "The remaining notes are on the crystal's structure and ground state.", "The gap in r²SCAN is typically 20 to 30% too narrow, by our tests."], "caution": "Some of these results are doubtful; see the notes after them.", "structure": {"cell": {"a": 12.43, "b": 3.705, "c": 6.781, "beta": 98.11}, "sites": [["Hg", "2a", 0, 0, 0], ["Hg", "2a", 0.2387, 0, 0.713], ["Be", "2a", 0.4894, 0, 0.4629], ["Be", "2a", 0.7501, 0, 0.2336], ["S", "2a", 0.2088, 0, 0.075], ["S", "2a", 0.4451, 0, 0.7473], ["S", "2a", 0.66, 0, 0.4761], ["S", "2a", 0.9224, 0, 0.3217]], "relaxed_in": "r²SCAN", "starting_structure": "a calculated one from the Alexandria database"}, "values": {"refractive_index_at_long_wavelengths": 2.54, "electronic_permittivity": 6.44, "refractive_index_at_589_nm": 2.78, "refractive_index_at_589_nm_by_polarisation": {"perpendicular to the bc plane": 2.67, "along b": 2.81, "along c": 2.87}, "birefringence_at_long_wavelengths": 0.182, "birefringence_at_589_nm": 0.205, "abbe_number": null, "onset_of_direct_absorption_at_1_per_μm_eV": 2.19, "onset_above_band_gap_eV": 0.11, "onset_of_direct_absorption_at_10_per_μm_eV": 3.22, "direct_absorption_at_589_nm_per_μm": 0.49, "efficiency_of_an_ideal_solar_cell_0.5_μm_thick_by_direct_absorption_percent": 17.4}, "ground_state": {"method": "r²SCAN", "program": "dft", "energy_above_hull_meV_per_atom": 78, "magnetic_order": "none"}, "notes_on_the_results": {"notes": ["Every transition is moved up by 0.59 eV, which makes the least direct gap 2.07 eV, as in HSE06. That is also its band gap.", "The transition across r²SCAN's least direct gap, at Γ, is allowed: its Kane energy 2|p|²/m is 1.93 eV, as a mean over polarisations.", "Some polarisation reaches 1 per μm at 2.09 eV, and at 2.71 eV all of them do, a spread of 0.62 eV. The first polarisation lies along b and the last at 45° from c, 90° apart.", "Up to 9 eV, the mean ε₂, smoothed, has peaks of 6.8 at 4.9 eV and 11 at 7.6 eV.", "Light of 589 nm lies above the direct gap, so the index there is the real part of a complex one, which we haven't tested and which can change fast with the wavelength. The mean index rises by 0.1970 from 656 to 486 nm, for an Abbe number of 9.1, which doesn't count, since the crystal absorbs at or near those wavelengths.", "Sunlight (AM1.5G) offers 13.0 mA/cm² above the band gap of 2.07 eV, of which a film 500 nm thick on a mirror, with no reflection at its front, absorbs 10.7. With only the radiative loss of a perfect absorber with that gap, a film's efficiency would be 17.4%."]}, "run_times": {"this_property": ["HSE06 single point with band energies (8 atoms, 96 k-points, bands at 2 k-points): 25 s on 16 vCPUs (AMD EPYC).", "r²SCAN single point with independent-particle optics, 2 runs (8 atoms, 108 k-points): 14 s (1 k-point for the optics, 12 empty bands) and 3.3 min (31 empty bands) on 4 vCPUs (AMD EPYC).", "Together these used 21 vCPU-minutes."]}}